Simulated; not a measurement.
{"formula": "SnS2", "space_group": "P-3m1", "property": "point defect", "of": {"defect": "F on S's site"}, "method": {"name": "HSE06 supercell at one k-point, with the atoms held where r²SCAN+rVV10 left them after a search in PBEsol, and corrected for its size", "program": "VASP 6.6.1, with our DFT code for the band gap and the permittivities, and pydefect 0.10.1 for the correction", "known_error": "Twenty donors' levels were 0.13 eV from measured ones on average, but the eight deeper than 0.1 eV were 0.3 off and the worst 1.2."}, "notes": ["Charges from +1 to −1 were calculated, in a supercell of 54 atoms whose images lie 11.0 Å apart. There, at one mean-value k-point, away from Γ, VASP relaxed nine defect structures with PBEsol, and then, with r²SCAN+rVV10, the best at each charge that the defect held. A relaxation stops, often at its first step in the second functional, once it is predicted to gain under 4 meV more in the first or 8 meV in the second, and that gain is counted. One that runs out of steps may have up to 50 meV left. The size correction (after Kumagai and Oba) uses a static permittivity of 5.6 to 17.0 by axis.", "VASP then ran HSE06 on four of the defect's structures and on the perfect cell, with the atoms held. Those are the states that were stable in r²SCAN or might become so, and the hybrid hasn't tested any other charge. The valence-band top is the perfect cell's highest level, moved by r²SCAN's step from its k-point to the true top, and the gap of 2.3 eV is HSE06's by our DFT code. These values leave out spin–orbit coupling, which hardly changes the ground state's gap.", "Only the nearest neighbours are listed, so longer bonds may be left out.", "The remaining notes are on the crystal's structure and ground state.", "The gap in r²SCAN+rVV10 is typically 20 to 30% too narrow, by our tests."], "caution": "Some of these results are doubtful; see the notes after them.", "structure": {"cell": {"a": 3.661, "c": 5.965}, "sites": [["Sn", "1a", 0, 0, 0], ["S", "2d", "1/3", "2/3", 0.2455]], "relaxed_in": "r²SCAN+rVV10", "starting_structure": "a measured one from the Crystallography Open Database"}, "values": {"host_band_gap_eV": 2.32, "stable_charges": null, "transition_levels": [{"charges": "+1/0", "above_valence_band_eV": null, "below_conduction_band_eV": null}, {"charges": "0/-1", "above_valence_band_eV": null, "below_conduction_band_eV": null}]}, "ground_state": {"method": "r²SCAN+rVV10", "program": "our DFT code", "energy_above_hull_meV_per_atom": 0, "magnetic_order": "none"}, "notes_on_the_results": {"notes": ["As the Fermi level rises through the gap, the defect's charge seems to go from +1 to 0, then −1. (+1/0) isn't settled: at a charge of 0, the study in r²SCAN, with self-interaction taken out, traps its electron, and the hybrid binds it less than that study does, and by under 0.6 eV if at all, on a structure from that study. Whatever that state's energy, the charges +1 and −1 cross 2.14 eV above the valence-band top and 0.17 eV below the conduction-band bottom, so the donor level is at least that deep. (0/−1) isn't settled: at a charge of 0, the study in r²SCAN, with self-interaction taken out, traps its electron, and the hybrid binds it less than that study does, and by under 0.6 eV if at all, on a structure from that study. The charge of −1 may not be stable at all, since the state at a charge of 0 may lie lower.", "Counting from the valence-band top, the study from r²SCAN+rVV10's energies, in the same gap, has (+1/0) at 1.79 eV. That study's energy at a charge of 0 isn't plain r²SCAN's, whose self-interaction tends to spread a carrier. The trapped electron's energy is taken from its orbital, as calculated in the same structure without that carrier. Not all of that study's levels are settled.", "At a charge of +1, it has 3 Sn at 2.35 to 2.43 Å, where S had 3 Sn at 2.57 Å, and lies 0.6 Å off the site. At a charge of −1, it has 3 Sn at 2.23 to 2.67 Å, where S had 3 Sn at 2.57 Å, and lies 0.7 Å off the site.", "With self-interaction taken out, the study in r²SCAN traps an electron 0.53 eV from the conduction-band bottom, at a charge of 0. Methods can differ by half an eV or more on such a carrier, even on one structure.", "These further numbers aren't settled. A state at a charge of 0 isn't counted, since a carrier is bound less than in r²SCAN with its self-interaction taken out. If it is counted, then by HSE06's own states, at +1, 0 and −1, (+1/0) lies 0.27 eV below the conduction-band bottom, and (0/−1) lies 0.08 eV below the conduction-band bottom.", "No starting structure put a second electron into the first one's distortion, so a state with two may lie lower than any here, which would deepen its level or add one."]}, "run_times": {"this_property": ["Our DFT code, r²SCAN single point, 2 runs (3 atoms): 3 s (196 k-points) and 4 s (700 k-points) on 4 vCPUs.", "Our DFT code, r²SCAN single point with band energies, 4 runs (3 atoms): from 3 s (196 k-points, bands at 32 k-points) to 7 s (288 k-points, bands at 4 k-points) on 4 vCPUs, summing to 18 s.", "Our DFT code, HSE06 single point with band energies (3 atoms, 196 k-points, bands at 3 k-points): 13 s on 16 vCPUs (AMD EPYC).", "Our DFT code, r²SCAN DFPT Γ-point phonons, permittivity and Born charges with their ground state (3 atoms, 243 k-points, further k-points of its own for the field's response): 20 s on 4 vCPUs (AMD EPYC).", "pydefect, finite-size charge corrections, 14 runs: 2 to 4 s each on 4 vCPUs, summing to 42 s.", "Its runs, timed or not, include those on the perfect crystal, and the semilocal search for the defect's structures."]}}